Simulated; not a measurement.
{"formula": "AgAu2F8", "space_group": "P-1", "property": "relaxed structure and formation energy", "method": {"name": "r²SCAN+rVV10", "program": "our DFT code", "known_error": "On layered crystals in our tests, it missed measured formation enthalpies by 0.08 eV per atom and volumes by 1.9% on average; but in 131 F-rich crystals, r²SCAN+rVV10, mostly without a U, made every volume smaller than the measured one, by 6% on average. Its competing phases and elements may have used any of our builds. Put on one zero, their energies agreed within 0.13 meV per atom in nine of ten, but about one magnetic run in fifty ended in another state."}, "notes": ["The values with spin–orbit coupling rest on a further run, with no atom moved and the spins started along c. All the others leave it out. In our tests on six compounds, our DFT code and VASP differed by 0.01 eV per atom on average in the coupling's effect on the formation energy.", "The hull is built from a list of measured and predicted phases of these elements, in the same method. Most of those were relaxed by a learned potential and then loosely by DFT, which in a few left the potential's cell as it was.", "In our tests the cohesive energies of 22 transition metals missed by 0.4 eV per atom on average, and a compound carries its elements' errors in proportion.", "A label such as F1 counts that element's sites, in the structure's order.", "The formation energy is relative to fcc Ag, fcc Au and F₂ molecules.", "Its gap is called direct or indirect in the zone of the magnetic cell, which is twice as large as the crystal's primitive cell and folds its bands.", "Without a U, the gap in r²SCAN+rVV10 of a compound with moments on an open d shell can be several times too narrow.", "r²SCAN+rVV10 can choose the wrong magnetic order, or give one to a crystal that really has none."], "caution": "Some of these results are doubtful; see the notes after them.", "structure": {"cell": {"a": 5.117, "b": 5.577, "c": 6.064, "alpha": 65.61, "beta": 85.08, "gamma": 85.2}, "sites": [["Ag", "1a", 0, 0, 0], ["Au", "2i", 0.2513, 0.3012, 0.3692], ["F", "2i", 0.2605, 0.6488, 0.1025], ["F", "2i", 0.2367, 0.4384, 0.6122], ["F", "2i", 0.2361, -0.044, 0.6292], ["F", "2i", 0.2849, 0.1486, 0.1293]], "relaxed_in": "r²SCAN+rVV10", "before_relaxation": {"source": "a calculated one from the Alexandria database", "space_group": "P-1", "cell": {"a": 5.433, "b": 5.823, "c": 6.062, "alpha": 69.17, "beta": 86.61, "gamma": 85.39}, "sites": [["Ag", "1a", 0, 0, 0], ["Au", "2i", 0.2506, 0.3442, 0.346], ["F", "2i", 0.2398, 0.6482, 0.0614], ["F", "2i", 0.2412, 0.539, 0.5494], ["F", "2i", 0.2458, 0.0446, 0.6267], ["F", "2i", 0.2803, 0.1448, 0.1373]]}}, "values": {"formation_energy_eV_per_atom": -1.238, "energy_above_hull_meV_per_atom": 15, "cohesive_energy_eV_per_atom": 2.86, "band_gap_eV": 0.72, "gap_is_direct": false, "least_direct_gap_eV": 0.76, "density_g_per_cm3": 6.92, "volume_Å3_per_atom": 14.25, "magnetic_order": "antiferromagnetic", "kind_of_order_is_decided_in_this_method": false, "net_moment_μB_per_formula_unit": 0.0, "formation_energy_with_spin_orbit_eV_per_atom": -1.26, "band_gap_with_spin_orbit_eV": 0.64, "dimensions_of_bonding": 2, "is_polar": false, "nearest_neighbours_Å": {"Au–F": 1.91, "Ag–F": 2.09}, "neighbours": {"Ag": "8 F (4 at 2.09 to 2.17, 2 at 2.55 and 2 at 2.87 Å)", "Au": "4 F at 1.91 to 1.96 Å [AuF₄ square, angles 87 to 93°]", "F1": "1 Au at 1.95 Å and 1 Ag at 2.17 Å (Au–F–Ag 134°)", "F2": "1 Au at 1.91 Å and 1 Ag at 2.87 Å (Au–F–Ag 97°)", "F3": "1 Au at 1.92 Å and 1 Ag at 2.55 Å (Au–F–Ag 108°)", "F4": "1 Au at 1.96 Å and 1 Ag at 2.09 Å (Au–F–Ag 130°)"}, "shortest_distances_of_other_pairs_Å": {"Ag–Au": 3.65, "Au–Au": 3.89}, "lowest_mixture_of_other_formulas": [{"formula": "AgAuF5", "space_group": "P-1", "share_of_atoms": 0.636, "formation_energy_eV_per_atom": -1.265, "structure_is_by_analogy": true}, {"formula": "AuF3", "space_group": "P6_122", "share_of_atoms": 0.364, "formation_energy_eV_per_atom": -1.153, "structure_is_from": "the Materials Project"}], "energy_above_that_mixture_meV_per_atom": -14}, "measured": ["Measured on AgAu2F8 (P21/c): volume 14.38 Å³/atom (diffraction)."], "notes_on_the_results": {"notes": ["DFT reaches this structure both by itself and after a learned potential has taken the relaxation's first steps. No distortion of lower symmetry was looked for, except any that an order of spins or orbitals brings, so the crystal may be unstable against one.", "The lowest orders that were compared lie within 1 meV per magnetic atom of each other, so in this method the crystal would order only below about 10 K, if at all, unless other pairs of spins couple more strongly.", "The crystal's relaxation moved far from the starting structure.", "Through its 8 F, Ag shares edges with 2 Au, and corners with 4 Au. Through its 4 F, Au shares an edge with 1 Ag, and corners with 2 Ag.", "The strongest bonds, judged by their lengths, form layers, and the shortest contact between those is F–F at 2.69 Å.", "The crystal lies 15 meV per atom above another structure of this formula, a measured one (COD 1509209) in space group P2_1/c. That structure has a formation energy of −1.253 eV per atom and 13.7 Å³ per atom, and is listed with 22 atoms in its primitive cell. On its own mesh of k-points, that structure's gap is 0.6 eV in r²SCAN+rVV10 (a full calculation may find another magnetic order, and a gap that differs by about 1 eV).", "The magnetic order is undecided, since the lowest states are too close to rank with confidence.", "The gap depends on the order: in r²SCAN+rVV10 and on the same k-points, another state, with a net moment of 1.0 μB per formula unit, has a gap that is 0.07 eV narrower."]}, "run_times": {"relaxation_and_ground_state": ["The learned potential PET-MAD, first guess at the structure, which DFT may not use (11 atoms): 20 s on 4 vCPUs (Intel Xeon).", "Our DFT code, r²SCAN+rVV10 single point, 22 runs (spin-polarised): from 7 s (11 atoms, 60 k-points) to 34 s (11 atoms, 288 k-points) on 16 vCPUs (AMD EPYC), summing to 4.7 min.", "Our DFT code, r²SCAN+rVV10 single point (11 atoms, 72 k-points, light settings): 7 s on 4 vCPUs (AMD EPYC).", "Our DFT code, r²SCAN+rVV10 relaxation, 9 runs (spin-polarised): from 6 s (11 atoms, 64 k-points, 2 steps) to 60 s (22 atoms, 60 k-points, 13 steps) on 16 vCPUs (AMD EPYC), summing to 3.9 min.", "Our DFT code, r²SCAN+rVV10 single point with band energies, 3 runs (22 atoms, spin-polarised): from 17 s (48 k-points, bands at 14 k-points) to 60 s (140 k-points, bands at 244 k-points) on 16 vCPUs (AMD EPYC), summing to 1.9 min.", "Our DFT code, r²SCAN+rVV10+SOC single point with band energies (22 atoms, 48 k-points, bands at 14 k-points): 3.5 min on 16 vCPUs (AMD EPYC).", "Together these used 3.8 vCPU-hours."]}}